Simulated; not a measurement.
{"formula": "Ti12AuIn3", "space_group": "P4/mmm", "property": "plasma frequency and Fermi velocity", "method": {"name": "r²SCAN", "program": "The DFT code and BoltzTraP2 26.3.1", "known_error": "In our tests on 28 metals, its plasma frequencies missed the measured ones by 13% in the median and were mostly too high, most of all in the magnets Fe and FeSn, at 1.7 and 2.6 times the measured."}, "notes": ["BoltzTraP2 interpolated the bands from 1224 irreducible k-points. The sums over the Fermi surface are at 300 K, without spin–orbit coupling. The plasma frequency is Drude's, unscreened. All electrons are taken to have one mean free path λ, which isn't calculated. Correlations that make electrons heavier are left out.", "These are the figures of the magnetic order that is given, and can change much with that order.", "The remaining notes are on the crystal's structure and ground state.", "r²SCAN can give a metal moments that are too large, or that the real one lacks, and can choose the wrong order."], "caution": "The crystal's structure or ground state is in some doubt; see the notes after the results.", "values": {"plasma_frequency_eV": 2.15, "rms_fermi_velocity_1e5_m_per_s": 2.43, "resistivity_times_mean_free_path_1e-16_ohm_m2": 28.2, "lowest_plasma_frequency_eV": 1.65, "highest_plasma_frequency_eV": 2.37, "resistivity_times_mean_free_path_along_best_axis_1e-16_ohm_m2": 22.9, "resistivity_times_mean_free_path_along_worst_axis_1e-16_ohm_m2": 52.5, "spin_polarisation_of_current_percent": 38}, "structure": {"cell": {"a": 4.199, "c": 16.58}, "sites": [["Ti", "1a", 0, 0, 0], ["Ti", "1b", 0, 0, 0.5], ["Ti", "2g", 0, 0, 0.2439], ["Ti", "4i", 0, 0.5, 0.1177], ["Ti", "4i", 0, 0.5, 0.372], ["Au", "1c", 0.5, 0.5, 0], ["In", "1d", 0.5, 0.5, 0.5], ["In", "2h", 0.5, 0.5, 0.2455]], "relaxed_in": "r²SCAN", "starting_structure": "a calculated one from the Alexandria database"}, "ground_state": {"method": "r²SCAN", "program": "dft", "energy_above_hull_meV_per_atom": 31, "magnetic_order": "ferromagnetic"}, "notes_on_the_results": {"notes": ["The plasma frequency is 2.37 eV in the ab plane and 1.65 along c, with a root mean square of 2.15.", "The resistivity times λ is 22.9 × 10⁻¹⁶ Ω m² in the ab plane and 52.5 along c, with a harmonic mean of 28.2.", "The mean plasma frequency is 1.79 eV for the majority spin and 1.20 eV for the minority spin, which add in squares. In these sums the two spins have 0.42 and 0.13 states per eV and atom, with root-mean-square velocities of 2.31 and 2.77 × 10⁵ m/s. With one relaxation time, the current's spin polarisation is 38%, in favour of the majority spin.", "The remaining notes are on the crystal's structure and ground state.", "A further run with spin–orbit coupling ended with markedly other moments than the ground state's, which may or may not be the coupling's doing."]}, "run_times": {"this_property": ["r²SCAN single point with band energies, 12 runs (16 atoms, 726 k-points, spin-polarised): from 46 s (bands at 84 k-points) to 2.0 min (bands at 320 k-points) on 16 vCPUs, summing to 14 min.", "BoltzTraP2, band interpolation and Boltzmann transport, 5 runs (16 atoms): from 5 s (27 bands, 40 irreducible k-points) to 18 s (26 bands, 1,224 irreducible k-points) on 4 vCPUs (AMD EPYC), summing to 42 s.", "Together these used 3.8 vCPU-hours."]}}